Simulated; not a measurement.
{"formula": "RbKPaCl6", "space_group": "P-31c", "property": "Bader charges", "method": {"name": "r²SCAN+rVV10, with Bader's analysis of the density", "program": "our DFT code", "known_error": "In our tests on over 100 crystals, our DFT code's and VASP's mean charges of an element differed by 0.01 e in the median, and by about 0.3 e at most, in perchlorates, where our DFT code's match a calculation with all the electrons."}, "notes": ["A Bader charge is not an oxidation state: in a salt it's usually smaller, and in an alloy it also counts how the atoms share the space.", "Our own script averages the atoms' charges, and gives any maximum of the density on a bond between two like atoms of a non-metal or metalloid to those atoms.", "The values leave out spin–orbit coupling.", "The remaining notes are on the crystal's structure and ground state.", "Few compounds of Pa have been made, so a missing competing phase is likelier than usual.", "A partly filled 5f shell has several states in r²SCAN, and a calculation can end in one that is up to 0.1 eV per atom above the lowest, with another gap and another ranking of the magnetic orders.", "r²SCAN puts the filled 5f levels of protactinium too high and the empty ones too low, so the real gap may be much wider than r²SCAN's, as it was by 1.5 to 2 eV in our tests of three dioxides.", "With spin–orbit coupling a gap in r²SCAN+rVV10 is usually too narrow, so it needn't be nearer the real one than the gap without.", "r²SCAN+rVV10 can choose the wrong magnetic order, or give one to a crystal that really has none."], "caution": "The crystal's structure or ground state is in some doubt; see the notes after the results.", "structure": {"cell": {"a": 7.716, "c": 12.314}, "sites": [["Rb", "2b", 0, 0, 0], ["K", "2c", "1/3", "2/3", 0.25], ["Pa", "2d", "2/3", "1/3", 0.25], ["Cl", "12i", 0.0447, 0.3882, 0.6282]], "relaxed_in": "r²SCAN+rVV10", "starting_structure": "a calculated one from the Alexandria database"}, "values": {"mean_charges_e": {"Rb": 0.89, "K": 0.87, "Pa": 2.5, "Cl": -0.71}, "mean_basin_volumes_Å3": {"Rb": 28.8, "K": 21.8, "Pa": 19.6, "Cl": 37.1}}, "ground_state": {"method": "r²SCAN+rVV10", "program": "our DFT code", "energy_above_hull_meV_per_atom": 32, "magnetic_order": "ferromagnetic", "kind_of_order_is_decided_in_this_method": false}, "notes_on_the_results": {"notes": ["The basins leave out 8% of the cell, where the density is under 0.001 electrons per bohr³.", "The remaining notes are on the crystal's structure and ground state.", "The ground state's moments on protactinium are the spins alone, without the orbital moments that spin–orbit coupling brings. The real moments on protactinium, and their order, may be quite different, or they may vanish.", "The magnetic order is undecided, since the lowest states are too close to rank with confidence. The spins lie 7.6 Å or more apart and hardly couple, so they would be paramagnetic at all but the lowest temperatures."]}, "run_times": {"this_property": ["Our DFT code, r²SCAN+rVV10 single point with Bader charges (18 atoms, 75 k-points, spin-polarised): 33 s on 16 vCPUs (Intel Xeon)."]}}